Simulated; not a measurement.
{"formula": "BeB2H6", "space_group": "Ibam", "property": "orbital make-up of the electronic states", "method": {"name": "r²SCAN+rVV10, with Löwdin's projections of the states", "program": "our DFT code", "known_error": "In our tests on 61 crystals, our DFT code and VASP agreed within 0.05 eV on a centre and 1 point on a share nine times in ten, but another choice of orbitals often changes a share by 10 to 60% of itself, and typically moves a centre by 0.1 eV, or by 0.3 for an early metal's d and 0.7 for a metal's p."}, "notes": ["Our DFT code projects the states on free atoms' orbitals, made orthogonal by Löwdin's method, and our own script averages over energy, so counts and shares are approximate.", "A shell's centre is the mean energy of the middle 80% of its filled states, over all its element's atoms, and its marks are the means around their 10% and 90% points. Its count includes its share of the bonds, so a formally empty shell has one too.", "Energies are from the valence-band top, and states are counted down to −12 eV, or −17 for B 2p. A shell may have gaps between its marks, so its centre is a mean and needn't be a level. Weight in a distant band can pull a mark far out, and the centre too.", "The shares of the highest filled and the lowest empty state are means over any states that are degenerate with them. Those within 0.3 eV can differ, since a flatter band nearby can outweigh that state.", "The remaining notes are on the crystal's structure and ground state.", "The gap in r²SCAN+rVV10 is typically 20 to 30% too narrow, by our tests."], "caution": "Some of these results are doubtful; see the notes after them.", "structure": {"cell": {"a": 4.299, "b": 10.47, "c": 6.68}, "sites": [["Be", "4a", 0, 0, 0.25], ["B", "8j", 0.0873, 0.0792, 0], ["H", "8j", 0.096, 0.834, 0], ["H", "16k", 0.2308, 0.4099, 0.3586]], "relaxed_in": "r²SCAN+rVV10", "starting_structure": "a calculated one from the Alexandria database"}, "values": {"filled_shells": {"B 2p": {"electrons_per_atom": 2.7, "centre_eV": -2.15, "lower_mark_eV": -5.4, "upper_mark_eV": -0.4}, "H 1s": {"electrons_per_atom": 0.9, "centre_eV": -3.31, "lower_mark_eV": -8.1, "upper_mark_eV": -0.6}}, "shares_within_0.3_eV_of_the_valence_band_top_percent": {"B 2p": 65, "H 1s": 32, "the rest": 3}, "shares_within_0.3_eV_of_the_conduction_band_bottom_percent": {"H 1s": 25, "B 2p": 23, "the rest": 51}, "shares_of_the_highest_filled_state_percent": {"B 2p": 60, "H 1s": 36, "the rest": 4}, "shares_of_the_lowest_empty_state_percent": {"H 1s": 55, "B 2p": 10, "the rest": 35}}, "ground_state": {"method": "r²SCAN+rVV10", "program": "our DFT code", "energy_above_hull_meV_per_atom": 41, "magnetic_order": "none"}, "notes_on_the_results": {"notes": ["The rest of the states lies in shells that aren't named, such as most elements' outer s, or in no orbital, as between the atoms. At the conduction-band bottom it is so large that the named shells are a poor description.", "The remaining notes are on the crystal's structure and ground state.", "The crystal's relaxation moved far from the starting structure.", "The crystal's relaxation began in space group C2/c with 18 atoms in the primitive cell, and ended within 0.03 Å of the higher symmetry of space group Ibam."]}, "run_times": {"this_property": ["Our DFT code, r²SCAN+rVV10 single point with density of states (18 atoms, 175 k-points, 1,500-point k-mesh for the density of states): 21 s on 16 vCPUs (Intel Xeon)."]}}